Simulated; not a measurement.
{"formula": "ZnSnTeO6", "space_group": "P321", "property": "electronic permittivity and Born charges", "method": {"name": "HSE06 perturbation theory, with the ions held, on the structure from r²SCAN", "program": "dft", "known_error": "In our tests of HSE06 on 19 crystals without moments, the electronic permittivity was typically 2% from the measured one, and at worst 35% too low."}, "notes": ["The indices and the reflectance, at normal incidence, hold well below the gap and above the vibrations, and the polarisability is by Clausius and Mossotti's relation. A single permittivity is a mean over directions, and the single index and the reflectance follow from the mean electronic permittivity. The principal indices are listed lowest first, and the birefringence is their spread.", "Tensors have x along a and y in the plane of a and b, and a Born tensor is that of the atom at its site's listed position, with a row for each direction of the field. An element's sites are numbered in the structure's order.", "The structure's stability wasn't tested in HSE06.", "The values leave out spin–orbit coupling.", "The remaining notes are on the crystal's structure and ground state.", "The gap of an oxide of Zn, Cd, In or tetravalent Sn in r²SCAN is often half the real one."], "values": {"electronic_permittivity": 3.81, "refractive_index": 1.95, "principal_refractive_indices": [1.893, 1.98, 1.98], "birefringence": 0.087, "reflectance_below_the_gap": 0.104, "electronic_polarisability_Å3_per_formula_unit": 12.0, "electronic_permittivity_tensor": [[3.92, 0, 0], [0, 3.92, 0], [0, 0, 3.58]], "born_charges_e": [{"site": "Zn", "mean": 2.64, "tensor": [[2.57, 0, 0], [0, 2.6, 0.02], [0, 0.23, 2.76]]}, {"site": "Sn", "mean": 4.23, "tensor": [[4.61, 0, 0], [0, 4.41, 0.06], [0, 0.62, 3.66]]}, {"site": "Te1", "mean": 5.34, "tensor": [[5.28, 0, 0], [0, 5.28, 0], [0, 0, 5.46]]}, {"site": "Te2", "mean": 4.96, "tensor": [[5.44, -0.19, 0], [0.19, 5.44, 0], [0, 0, 4.0]]}, {"site": "O1", "mean": -2.07, "tensor": [[-1.84, -0.13, -0.52], [-0.17, -2.28, -0.6], [-0.52, -0.58, -2.09]]}, {"site": "O2", "mean": -1.95, "tensor": [[-2.38, -0.05, -0.12], [-0.11, -1.78, -0.48], [-0.15, -0.5, -1.69]]}, {"site": "O3", "mean": -1.95, "tensor": [[-1.83, 0.28, 0.37], [0.16, -2.36, 0.34], [0.39, 0.36, -1.67]]}]}, "structure": {"cell": {"a": 8.767, "c": 4.685}, "sites": [["Zn", "3e", 0.3701, 0, 0], ["Sn", "3f", 0.6986, 0, 0.5], ["Te", "1a", 0, 0, 0], ["Te", "2d", "1/3", "2/3", 0.4872], ["O", "6g", 0.0935, 0.2097, 0.2259], ["O", "6g", 0.1225, 0.5852, 0.2623], ["O", "6g", 0.2217, 0.4543, 0.7167]], "relaxed_in": "r²SCAN", "starting_structure": "a guess, made by putting other elements into another crystal's structure, and relaxing or resizing it with learned potentials"}, "ground_state": {"method": "r²SCAN", "program": "dft", "energy_above_hull_meV_per_atom": 0, "magnetic_order": "none"}, "run_times": {"this_property": ["HSE06 single point (27 atoms, 16 k-points): 33 s on 16 vCPUs (Intel Xeon).", "HSE06 DFPT permittivity and Born charges with their ground state (27 atoms, 16 k-points, further k-points of its own for the field's response): 5.3 min on 16 vCPUs (Intel Xeon).", "Together these used 93 vCPU-minutes."]}}